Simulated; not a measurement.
{"formula": "Si2Te2I", "space_group": "P-1", "property": "refractive index and optical absorption", "method": {"name": "r²SCAN+rVV10 by independent particles, moved to HSE06's gap, without excitons, local fields, phonons or spin–orbit coupling", "program": "dft", "known_error": "In our tests on 54 crystals with direct gaps over 1.2 eV, it missed the refractive index measured below the gap by 3% on average, while Abbe numbers were about a quarter too high, and absorption near the edge was often only half the measured."}, "notes": ["Local fields would lower the index and the absorption most for light polarised perpendicular to its layers. In our tests on four layered semiconductors, that index less the one within the layers was 0.2 to 0.6 too high, so a large birefringence may be half the real one, and a small one many times too small or of the wrong sign. If p, d or f levels of Te and I form a band edge, spin–orbit coupling mixes them, which can brighten a weak or forbidden transition, though not one that parity forbids, and can shrink the spread between polarisations.", "The onsets share the error of HSE06's gap. In our tests on 150 semiconductors to which it gave 1 to 4 eV, HSE06 missed the measured gap by 0.3 eV on average, and was up to about 1 eV too narrow in ionic ones.", "Coordinates of k are in the reciprocal axes of the conventional cell.", "The remaining notes are on the crystal's structure and ground state.", "The gap in r²SCAN+rVV10 is typically 20 to 30% too narrow, by our tests."], "caution": "Some of these results are doubtful; see the notes after them.", "values": {"refractive_index_at_long_wavelengths": 2.56, "electronic_permittivity": 6.57, "refractive_index_at_589_nm": 2.86, "refractive_index_at_589_nm_by_polarisation": {"at 56° from b": 2.73, "at 17° from c": 2.8, "at 29° from a": 3.03}, "birefringence_at_long_wavelengths": 0.261, "birefringence_at_589_nm": 0.298, "abbe_number": null, "onset_of_direct_absorption_at_1_per_μm_eV": 2.4, "onset_above_band_gap_eV": 0.46, "onset_of_direct_absorption_at_10_per_μm_eV": 2.73, "direct_absorption_at_589_nm_per_μm": 0, "efficiency_of_an_ideal_solar_cell_0.5_μm_thick_by_direct_absorption_percent": 11.1}, "structure": {"cell": {"a": 6.863, "b": 7.451, "c": 7.976, "alpha": 103.97, "beta": 89.78, "gamma": 115.48}, "sites": [["Si", "2i", 0.0275, 0.226, 0.0437], ["Si", "2i", 0.3429, 0.5212, 0.038], ["Te", "2i", 0.0918, 0.0396, 0.2464], ["Te", "2i", 0.2618, 0.6816, 0.8222], ["I", "2i", 0.4273, 0.7249, 0.3459]], "relaxed_in": "r²SCAN+rVV10", "starting_structure": "a calculated one from the Alexandria database"}, "ground_state": {"method": "r²SCAN+rVV10", "program": "dft", "energy_above_hull_meV_per_atom": 37, "magnetic_order": "none"}, "notes_on_the_results": {"notes": ["Every transition is moved up by 0.47 eV, which makes the least direct gap 2.36 eV, as in HSE06. The band gap in HSE06 is 1.94 eV, and without phonons nothing is absorbed between the two.", "The transition across r²SCAN+rVV10's least direct gap, at a point near k = (0.03, 0.31, −0.11), is weak: its Kane energy 2|p|²/m is 0.27 eV, as a mean over polarisations. The first transition at that point whose mean Kane energy is 1 eV or more lies 0.60 eV higher.", "Some polarisation reaches 1 per μm at 2.36 eV, and at 2.68 eV all of them do, a spread of 0.31 eV. The first polarisation lies perpendicular to the bc plane and the last nearly perpendicular to the ab plane, 84° apart.", "Up to 9 eV, the mean ε₂, smoothed by 0.1 eV, has a peak of 10 at 5.3 eV.", "The mean index rises by 0.4038 from 656 to 486 nm, for an Abbe number of 4.6, which doesn't count, since the crystal absorbs at or near those wavelengths.", "Sunlight (AM1.5G) offers 16.0 mA/cm² above the band gap of 1.94 eV, of which a film 500 nm thick on a mirror, with no reflection at its front, absorbs 7.4 by direct transitions. With only the radiative loss of a perfect absorber with that gap, a film's efficiency would be 11.1%. With so indirect a gap a real film also absorbs with a phonon's help, as silicon does, and could be far more efficient.", "Spin–orbit coupling, which is left out, narrows the least direct gap by 0.08 eV, and may move the onsets by as much."]}, "run_times": {"this_property": ["HSE06 single point with band energies (10 atoms, 48 k-points, bands at 7 k-points): 17 s on 32 vCPUs (Intel Xeon).", "r²SCAN+rVV10 single point with independent-particle optics (10 atoms, 48 k-points, 118 bands, k·p interpolation between the k-points): 67 s on 4 vCPUs (Intel Xeon).", "r²SCAN+rVV10 single point with independent-particle optics (10 atoms, 48 k-points, 1 k-point for the optics, 21 empty bands): 44 s on 4 vCPUs (Intel Xeon).", "Together these used 16 vCPU-minutes."]}}